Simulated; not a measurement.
{"formula": "HfCrSi", "space_group": "Pnma", "property": "magnetic moments under pressure", "method": {"name": "r²SCAN, from cells of slightly less and more volume with the shape and atoms relaxed, at 0 K", "program": "dft", "known_error": "In our tests of r²SCAN on three strongly magnetic metals, the net moment's fall with pressure was within 12% of the measured one in two of them, but three times too small in YFe₂, and in 29 crystals whose d ln m/d ln V was 1 or more, another meta-GGA found no magnetic order in half, and typically differed by a factor of two in the rest."}, "notes": ["r²SCAN can give V, Cr or Mn moments that are too large, or that the real metal lacks, and may then make it far too soft. In one test, on ten metals in which a third or more of the atoms were of those elements and had at least 1 μB, three bulk moduli were 24 to 43% below the measured ones, and the rest within 18%.", "The values leave out spin–orbit coupling.", "The remaining notes are on the crystal's structure and ground state.", "r²SCAN puts the magnetic metals Cr, Fe and Co too low in energy beside many of their compounds, so one that has been made can seem unstable, most of all where that element is among its competing phases.", "r²SCAN can give a metal moments that are too large, or that the real one lacks, and can choose the wrong order.", "r²SCAN's large moments on Cr made several metals' volumes over 5% too large in our tests."], "caution": "The crystal's structure or ground state is in some doubt; see the notes after the results.", "values": {"log_moment_slope_with_log_volume": 1.78, "hydrostatic_bulk_modulus_GPa": 132}, "structure": {"cell": {"a": 6.634, "b": 3.645, "c": 7.854}, "sites": [["Hf", "4c", 0.034, 0.25, 0.1701], ["Cr", "4c", 0.1316, 0.25, 0.5587], ["Si", "4c", 0.2624, 0.25, 0.8638]], "relaxed_in": "r²SCAN", "starting_structure": "a calculated one from the Materials Project"}, "ground_state": {"method": "r²SCAN", "program": "dft", "energy_above_hull_meV_per_atom": 11, "magnetic_order": "antiferromagnetic"}, "notes_on_the_results": {"notes": ["With 2% less and more volume (steps of 0.02 in ln V), and the shape and atoms relaxed, in the same magnetic order, the pressure changes by +2.75 and −2.54 GPa, which is a bulk modulus of 132 GPa. Each 1% of volume changes a by 0.25%, b by 0.48% and c by 0.27%.", "The integral of the spin density's size, which is 1.08 μB per atom, changes by −3.67% when squeezed and by +3.44% when stretched, so d ln m/d ln V is 1.78.", "The remaining notes are on the crystal's structure and ground state.", "The crystal lies 11 meV per atom above another structure of this formula, one built by analogy with a form of HfVSi, in space group P4/nmm."]}, "run_times": {"this_property": ["r²SCAN relaxation in a fixed cell, 6 runs (12 atoms, 480 k-points, spin-polarised): from 44 s (1 step) to 99 s (4 steps) on 16 vCPUs (AMD EPYC), summing to 8.0 min."]}}